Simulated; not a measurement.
{"formula": "K2SiP2", "space_group": "Ibam", "property": "Seebeck coefficient against doping and temperature", "of": {"carriers": "electrons"}, "method": {"name": "Boltzmann equation at a constant relaxation time, on r²SCAN's bands with spin–orbit coupling and without rVV10", "program": "The DFT code and BoltzTraP2 26.3.1", "known_error": "In our only tests with gaps over 1 eV in r²SCAN, on three oxides and TiCoSb, whose gaps reach 2.2 eV, it fell short of all 14 measured coefficients, typically by a third."}, "notes": ["BoltzTraP2 interpolated the bands from 250 k-points that symmetry leaves distinct, and misses further points near the edges by about 1 meV.", "Each mass is that of one parabolic band with as many electrons and the same conductivity or Seebeck coefficient.", "The values without an axis are for grains of all orientations side by side.", "While one sign of carrier conducts, the coefficient depends on how the relaxation time changes with energy, and not on its length. The second set of values has scattering in proportion to the density of states, which in doped crystals missed measurements by more, nearly always falling short, and sometimes had the wrong sign.", "Doping only moves the Fermi level in the static crystal's bands, which is crude at 10²¹ per cm³. Phonon drag and polarons are left out, and whether the crystal can be so doped or so heated isn't calculated.", "The remaining notes are on the crystal's structure and ground state.", "The gap in r²SCAN+rVV10 is typically 20 to 30% too narrow, by our tests."], "caution": "Some of these results are doubtful; see the notes after them.", "values": {"net_doping_per_cm3": [1e+18, 1e+19, 1e+20, 1e+21], "seebeck_coefficient_microvolt_per_K": {"300 K": [-530, -333, -152, -49], "600 K": [-625, -428, -237, -98], "900 K": [-689, -491, -297, -135]}, "seebeck_coefficient_with_scattering_by_density_of_states_microvolt_per_K": {"300 K": [-476, -281, -108, 6], "600 K": [-563, -365, -174, -29], "900 K": [-616, -419, -225, -67]}, "seebeck_coefficient_by_axis_microvolt_per_K": {"a": {"300 K": [-524, -328, -147, -39], "600 K": [-615, -418, -226, -76], "900 K": [-668, -470, -275, -101]}, "b": {"300 K": [-529, -332, -148, -16], "600 K": [-606, -408, -213, -47], "900 K": [-652, -454, -258, -84]}, "c": {"300 K": [-533, -337, -156, -61], "600 K": [-636, -438, -248, -116], "900 K": [-707, -510, -316, -154]}}, "conductivity_over_relaxation_time_1e18_per_ohm_m_s": {"300 K": [0.036, 0.36, 3.5, 26], "600 K": [0.033, 0.33, 3.2, 25], "900 K": [0.029, 0.29, 2.8, 24]}, "conductivity_over_relaxation_time_by_axis_1e18_per_ohm_m_s": {"a": {"300 K": [0.035, 0.35, 3.3, 22], "600 K": [0.03, 0.3, 2.9, 20], "900 K": [0.025, 0.24, 2.4, 17]}, "b": {"300 K": [0.017, 0.17, 1.7, 8.9], "600 K": [0.015, 0.15, 1.4, 7.8], "900 K": [0.011, 0.11, 1.1, 6.6]}, "c": {"300 K": [0.057, 0.57, 5.6, 46], "600 K": [0.054, 0.54, 5.3, 47], "900 K": [0.051, 0.51, 5.0, 47]}}, "undoped_seebeck_coefficient_microvolt_per_K": {"900 K": -196}, "undoped_seebeck_coefficient_with_scattering_by_density_of_states_microvolt_per_K": {"900 K": -350}, "undoped_seebeck_coefficient_by_axis_microvolt_per_K": {"a": {"900 K": -905}, "b": {"900 K": -373}, "c": {"900 K": 14}}, "undoped_conductivity_over_relaxation_time_1e18_per_ohm_m_s": {"900 K": 0.00081}, "undoped_conductivity_over_relaxation_time_by_axis_1e18_per_ohm_m_s": {"a": {"900 K": 0.00044}, "b": {"900 K": 0.00027}, "c": {"900 K": 0.0017}}, "undoped_carriers_of_each_sign_per_cm3": {"900 K": 1.7e+16}, "fermi_level_above_the_conduction_band_bottom_eV": {"300 K": [-0.09, -0.03, 0.05, 0.23], "600 K": [-0.25, -0.13, 0.0, 0.21], "900 K": [-0.43, -0.25, -0.06, 0.18]}, "conductivity_mass_in_electron_masses": {"300 K": [0.77, 0.77, 0.79, 1.1], "600 K": [0.86, 0.86, 0.88, 1.1], "900 K": [0.98, 0.98, 1.0, 1.2]}, "seebeck_mass_in_electron_masses": {"300 K": [1.3, 1.3, 1.3, 1.7], "600 K": [1.4, 1.4, 1.4, 1.8], "900 K": [1.5, 1.5, 1.5, 1.8]}, "highest_power_factor_over_relaxation_time_1e10_W_per_m_K2_s": {"300 K": 8.3, "600 K": 24, "900 K": 43}, "doping_at_that_power_factor_per_cm3": {"300 K": 1e+20, "600 K": 1e+21, "900 K": 1e+21}, "seebeck_coefficient_at_that_power_factor_microvolt_per_K": {"300 K": -134, "600 K": -98, "900 K": -135}, "with_a_coefficient_of_at_least_100_microvolt_per_K": {"highest_power_factor_over_relaxation_time_1e10_W_per_m_K2_s": {"600 K": 24}, "doping_at_that_power_factor_per_cm3": {"600 K": 9e+20}, "seebeck_coefficient_at_that_power_factor_microvolt_per_K": {"600 K": -101}}, "gap_of_these_bands_eV": 1.53}, "structure": {"cell": {"a": 6.805, "b": 12.898, "c": 6.071}, "sites": [["K", "8j", 0.1603, 0.3536, 0], ["Si", "4a", 0, 0, 0.25], ["P", "8j", 0.1666, 0.0968, 0]], "relaxed_in": "r²SCAN+rVV10", "starting_structure": "a calculated one from the Materials Project"}, "ground_state": {"method": "r²SCAN+rVV10", "program": "dft", "energy_above_hull_meV_per_atom": 0, "magnetic_order": "none"}, "notes_on_the_results": {"notes": ["The bands have a gap of 1.53 eV, against a gap of 1.53 eV without spin–orbit coupling.", "Within 0.3 eV of their bottom, the conduction bands have minima at a point near k = (0, 0, 0.58) (2 valleys). Here k is in the reciprocal axes of the conventional cell. Valleys with a barrier of under 15 meV between them count as one.", "The undoped values hang on the gap, and the coefficient above all on the assumption that electrons and holes have the same relaxation time. At 900 K they hold only for a perfect crystal, since a real one's defects can outnumber so few carriers. At 300 and 600 K the gap is too wide for the sums to give them.", "The highest power factor is sought among the dopings of 10¹⁷ to 10²¹ per cm³ that give the coefficient the carriers' own sign, and leave the Fermi level within 0.5 eV of the gap. At 600 and 900 K it is still rising at one of those limits. At 600 K its coefficient is under 100 μV/K in size, so the carriers' own conduction of heat would leave a poor thermoelectric."]}, "run_times": {"this_property": ["r²SCAN single point, 2 runs (10 atoms): 6 s (32 k-points) and 10 s (147 k-points) on 4 vCPUs (AMD EPYC).", "r²SCAN single point with band energies, 3 runs (10 atoms, 32 k-points): from 7 s (bands at 10 k-points) to 14 s (bands at 64 k-points) on 4 vCPUs (AMD EPYC), summing to 30 s.", "r²SCAN+SOC single point with band energies, 3 runs (10 atoms, 32 k-points): from 11 s (bands at 32 k-points) to 30 s (bands at 149 k-points) on 16 vCPUs (AMD EPYC), summing to 62 s.", "BoltzTraP2, band interpolation and Boltzmann transport (10 atoms, 7 bands, 250 irreducible k-points): 4 s on 4 vCPUs (AMD EPYC).", "BoltzTraP2, band interpolation and search for valleys (10 atoms, 7 bands, 250 irreducible k-points): 3 s on 4 vCPUs (AMD EPYC).", "Together these used 20 vCPU-minutes."]}}